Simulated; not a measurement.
{"formula": "YFeAl", "space_group": "Amm2", "property": "relaxed structure and formation energy", "method": {"name": "r²SCAN", "program": "dft", "known_error": "On magnetic metals in our tests, it missed measured formation enthalpies by 0.08 eV per atom and volumes by 2% on average. Its competing phases and elements may have used any of our builds. Put on one zero, their energies agreed within 0.13 meV per atom in nine of ten, but about one magnetic run in fifty ended in another state."}, "notes": ["A learned potential took the relaxation's first steps, and DFT finished it. No distortion of lower symmetry was looked for, except any that an order of spins or orbitals brings, so the crystal may be unstable against one.", "The hull is built from a list of measured and predicted phases of these elements, in the same method. Most of those were relaxed by a learned potential and then loosely by DFT, which in a few left the potential's cell as it was.", "In our tests the cohesive energies of 22 transition metals missed by 0.4 eV per atom on average, and a compound carries its elements' errors in proportion.", "The states at the Fermi level are averaged over about 0.1 eV.", "A label such as Y1 counts that element's sites, in the structure's order.", "The formation energy is relative to hcp Y (ferromagnetic in r²SCAN, unlike the real metal; the moments lower that metal by about 40 meV per Y atom), ferromagnetic bcc Fe and fcc Al.", "The relaxed crystal is itself among the listed phases, one from the Materials Project.", "r²SCAN puts the magnetic metals Cr, Fe and Co too low in energy beside many of their compounds, so one that has been made can seem unstable, most of all where that element is among its competing phases. In our tests, the formation energies of CoSb, Co₂P, Zr₂Co, HfCo₂, FeGe, FeSi and Cr₃Si lay about 0.1 to 0.2 eV per atom above measured ones, but those of Pt's alloys with Cr or Fe (CrPt₃, FePt, FePt₃ and Fe₃Pt) lay about as far below.", "r²SCAN can give a metal moments that are too large, or that the real one lacks, and can choose the wrong order."], "structure": {"cell": {"a": 8.663, "b": 5.484, "c": 9.451}, "sites": [["Y", "4c", 0.1842, 0, 0], ["Y", "4c", 0.3032, 0, 0.3321], ["Fe", "4c", 0.241, 0, 0.6722], ["Fe", "4d", 0, 0.2277, 0.7523], ["Al", "2a", 0, 0, 0.5044], ["Al", "2b", 0.5, 0, 0.8325], ["Al", "4e", 0.5, 0.2458, 0.5852]], "relaxed_in": "r²SCAN", "before_relaxation": {"source": "a calculated one from the Alexandria database", "space_group": "Amm2", "cell": {"a": 8.602, "b": 5.408, "c": 9.381}, "sites": [["Y", "4c", 0.1846, 0, 0], ["Y", "4c", 0.3006, 0, 0.3305], ["Fe", "4c", 0.238, 0, 0.6758], ["Fe", "4d", 0, 0.245, 0.7457], ["Al", "2a", 0, 0, 0.5045], ["Al", "2b", 0.5, 0, 0.8319], ["Al", "4e", 0.5, 0.2439, 0.5857]]}}, "values": {"formation_energy_eV_per_atom": -0.287, "energy_above_hull_meV_per_atom": 32, "cohesive_energy_eV_per_atom": 4.41, "band_gap_eV": 0.0, "states_at_fermi_level_per_eV_per_atom": 0.57, "unenhanced_sommerfeld_coefficient_mJ_per_K2_per_mol_of_atoms": 1.34, "density_g_per_cm3": 5.08, "volume_Å3_per_atom": 18.71, "magnetic_order": "antiferromagnetic", "kind_of_order_is_decided_in_this_method": true, "net_moment_μB_per_formula_unit": 0.0, "dimensions_of_bonding": 3, "is_polar": true, "nearest_neighbours_Å": {"Fe–Fe": 2.5, "Fe–Al": 2.62, "Al–Al": 2.7, "Y–Al": 3.09, "Y–Fe": 3.1}, "neighbours": {"Y1": "7 Fe (2 at 3.10, 1 at 3.14 and 4 at 3.23 Å), 5 Al (1 at 3.16 and 4 at 3.17 Å) and 4 Y (1 at 3.19, 1 at 3.30 and 2 at 3.33 Å)", "Y2": "7 Al (1 at 3.09, 2 at 3.21 and 4 at 3.23 Å), 5 Fe (2 at 3.11, 2 at 3.18 and 1 at 3.26 Å) and 4 Y (1 at 3.30, 2 at 3.33 and 1 at 3.41 Å)", "Fe1": "2 Fe at 2.55 Å, 4 Al (1 at 2.62, 1 at 2.71 and 2 at 2.74 Å) and 6 Y at 3.14 to 3.26 Å [icosahedron]", "Fe2": "4 Fe (1 at 2.50, 2 at 2.55 and 1 at 2.99 Å), 2 Al at 2.66 and 2.81 Å and 6 Y (2 at 3.10, 2 at 3.11 and 2 at 3.23 Å) [icosahedron]", "Al1": "6 Fe (2 at 2.62, 2 at 2.66 and 2 at 2.81 Å) and 6 Y (2 at 3.09 and 4 at 3.17 Å) [icosahedron]", "Al2 and Al3": "4 Al at 2.70 to 2.79 Å, 2 Fe at 2.71 to 2.74 Å and 6 Y at 3.16 to 3.23 Å [icosahedron]"}, "lowest_mixture_of_other_formulas": [{"formula": "YAl", "space_group": "Pbcm", "share_of_atoms": 0.667, "formation_energy_eV_per_atom": -0.479, "structure_is_by_analogy": true}, {"formula": "Fe", "share_of_atoms": 0.333}], "energy_above_that_mixture_meV_per_atom": 32}, "measured": ["Measured on YFeAl (MgZn2 type, P63/mmc): saturation moment per atom 0.033 μB."], "notes_on_the_results": {"notes": ["Another structure of this formula, one from the Materials Project in space group Imma, lies 18 meV per atom above the crystal."]}, "run_times": {"relaxation_and_ground_state": ["The learned potential PET-OMat, first guess at the structure, which DFT may not use (12 atoms): 7 s on 4 vCPUs (AMD EPYC).", "r²SCAN single point, 5 runs (12 atoms): from 15 s (144 k-points, light settings) to 48 s (48 k-points, spin-polarised) on 4 vCPUs (Intel Xeon), summing to 2.8 min.", "r²SCAN single point, 19 runs (spin-polarised): from 13 s (12 atoms, 192 k-points, light settings) to 98 s (24 atoms, 243 k-points) on 16 vCPUs (Intel Xeon), summing to 10 min.", "r²SCAN relaxation, 3 runs (spin-polarised): from 27 s (12 atoms, 180 k-points, 6 steps) to 2.1 min (24 atoms, 90 k-points, 7 steps) on 16 vCPUs (Intel Xeon), summing to 4.2 min.", "r²SCAN single point with band energies (24 atoms, 243 k-points, bands at 108 k-points, spin-polarised): 3.4 min on 16 vCPUs (Intel Xeon).", "Together these used 5.0 vCPU-hours."]}}